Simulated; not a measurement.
{"material": "amorphous In₅₀Sn₅₀ oxide", "family": "amorphous oxide semiconductors", "design": {"base": "In", "second": "Sn", "second_percent": 50, "third": null, "third_percent": 0, "fourth": null, "fourth_percent": 0}, "nominal_atomic_percent": {"In": 18.18, "O": 63.64, "Sn": 18.18}, "method": "One cell of this glass, which learned potentials quenched from the melt and DFT then relaxed. One cell's values scatter about the glass's. Springs kept the hot anions from pairing. So fast a quench leaves more disorder than a real glass has, and the composition may really crystallise or unmix. VASP then calculated the cells in r²SCAN+rVV10 at one k-point, without spin. A learned potential proposes how the ions follow a strain or a field, and directions in which it slides are pinned. That can leave one cell's modulus a fifth too high. The moduli are Voigt's averages, an upper bound. Neighbours are counted within 1.32 times the cation's usual distance to its three nearest anions, and their means are over the cations. The mean bond length averages each kind of bond's median. The formation energy is from the elements' crystals and molecules, with no correction. The electrons' responses are plain r²SCAN's. The spectrum is of independent electrons on a finer mesh, with the empty bands raised by HSE06's shift. Tauc's line is fitted where α is 30,000 to 200,000 per cm, and no gap is given where it ends well below the cells' lowest transitions. The index is at 633 nm, from ε∞ in a finite field, with that spectrum's dispersion.", "check_against_measurements": {"summary": "Against measurements on dense films and bulk glasses of oxides and oxynitrides, this method's mean error, and its root-mean-square error in a change, were: density 1% low and 5% (45 cases); Young's modulus 18% low and 21% (29 cases); index 1% high and 3% (34 cases); dielectric constant κ 3% low and 37% (76 cases); Tauc gap 13% low and 23% (31 cases, and 1 with no value). Over amorphous materials of all sorts, they were 1% high and 2% for 50 bond lengths, and 1% high and 13% for 53 coordination numbers. No formation energy or thermal conductivity was compared.", "properties": {"density": {"bar": "met", "least_change_taken_as_resolved": "12%"}, "Young's modulus": {"bar": "missed, with an error in a change of 21% (23% among films), against a bar of 11% and 64% for predicting no change", "least_change_taken_as_resolved": "26%"}, "refractive index": {"bar": "missed, with an error in a change of 4.1% among films, against a bar of 3.5% and 19% for predicting no change", "least_change_taken_as_resolved": "7%"}, "dielectric constant κ": {"bar": "missed, with an error in a change of 37% (45% among films), against a bar of 15% and 90% for predicting no change", "least_change_taken_as_resolved": "57%"}, "mean bond length": {"bar": "missed, with an error in a change of 2.7% among films, against a bar of 2% and 22% for predicting no change", "least_change_taken_as_resolved": "4%"}, "mean coordination number": {"bar": "missed, with an error in a change of 13% (15% among films), against a bar of 10% and 69% for predicting no change", "least_change_taken_as_resolved": "17%"}}}, "atoms_in_the_cell": {"In": 18, "O": 63, "Sn": 18}, "density_g_per_cm3": 6.7, "youngs_modulus_gpa": 119.88, "mean_coordination": 5.778, "mean_bond_length_angstrom": 2.11, "formation_energy_ev_per_atom": -1.783, "static_dielectric_constant": 14.711, "bulk_modulus_gpa": 119.903, "shear_modulus_gpa": 44.954, "hse06_gap_between_levels_at_gamma_ev": 2.224, "failures": [], "structure_from_the_learned_potential": {"cubic_cell_side_angstrom": 10.908, "positions_angstrom": {"In": [[1.988, 3.507, 4.499], [10.477, 1.817, 6.871], [8.299, 6.916, 5.105], [9.076, 1.484, 9.802], [3.733, 7.278, 9.613], [2.201, 0.106, 4.681], [8.812, 4.63, 9.89], [3.512, 2.115, 1.987], [2.443, 5.073, 1.52], [5.243, 4.672, 4.405], [0.824, 10.723, 10.009], [5.604, 10.846, 4.108], [8.375, 10.849, 1.619], [8.802, 7.29, 1.061], [7.199, 10.346, 7.016], [7.186, 2.656, 7.179], [0.126, 2.413, 1.844], [5.78, 1.845, 10.11]], "O": [[10.887, 9.002, 9.162], [8.644, 0.89, 7.776], [2.356, 3.297, 8.421], [10.094, 0.657, 0.593], [9.201, 6.561, 7.104], [9.539, 5.713, 2.133], [3.493, 8.975, 2.116], [4.407, 5.379, 8.854], [7.076, 5.866, 3.775], [2.939, 10.842, 9.492], [2.987, 8.604, 8.048], [8.702, 9.192, 6.001], [1.902, 2.906, 0.659], [0.677, 3.436, 6.109], [3.709, 3.787, 5.623], [7.908, 9.06, 0.71], [6.015, 4.488, 6.685], [8.801, 2.74, 5.825], [2.239, 8.16, 10.722], [6.735, 3.298, 3.776], [6.991, 5.576, 9.337], [5.235, 2.265, 8.085], [5.282, 9.773, 6.148], [2.966, 8.808, 5.177], [4.474, 6.573, 3.689], [3.654, 3.978, 2.924], [0.958, 9.706, 3.536], [6.645, 6.731, 1.148], [0.981, 6.568, 8.037], [0.873, 4.365, 2.914], [7.558, 4.27, 0.801], [3.867, 0.735, 3.573], [7.638, 2.923, 9.267], [9.663, 5.25, 4.888], [5.625, 7.867, 8.917], [5.674, 10.633, 8.701], [1.633, 6.82, 2.556], [4.154, 6.234, 0.688], [6.899, 0.845, 2.75], [8.053, 9.092, 8.54], [6.773, 0.989, 5.59], [2.956, 0.71, 6.53], [9.765, 7.848, 3.83], [4.044, 6.638, 6.524], [1.233, 6.07, 5.382], [5.143, 8.925, 0.263], [9.16, 0.023, 3.621], [4.865, 3.451, 0.179], [0.229, 0.368, 5.596], [5.891, 8.814, 3.59], [10.182, 3.295, 10.88], [0.217, 1.529, 8.967], [1.59, 1.81, 3.286], [7.331, 0.444, 10.609], [10.316, 4.122, 8.383], [6.566, 7.342, 6.149], [1.718, 10.566, 0.984], [0.318, 8.615, 6.303], [9.52, 6.593, 10.074], [4.615, 0.891, 0.735], [1.406, 5.405, 10.577], [10.757, 8.186, 0.902], [9.209, 2.778, 2.828]], "Sn": [[5.946, 6.266, 7.722], [2.087, 7.572, 6.533], [10.75, 5.192, 6.71], [4.826, 7.964, 5.174], [5.854, 5.135, 0.058], [4.028, 3.764, 7.583], [9.721, 8.405, 7.659], [6.719, 9.36, 9.989], [3.596, 10.176, 0.388], [0.536, 7.188, 10.068], [8.092, 1.749, 4.191], [0.974, 3.497, 9.755], [0.055, 6.109, 3.586], [8.066, 4.462, 2.733], [3.888, 10.399, 7.693], [5.086, 7.654, 2.053], [10.266, 9.666, 4.733], [1.481, 8.708, 1.929]]}}, "structure_relaxed_by_dft": {"cubic_cell_side_angstrom": 10.89, "positions_angstrom": {"In": [[1.989, 3.516, 4.486], [10.466, 1.81, 6.87], [8.274, 6.919, 5.079], [9.064, 1.485, 9.793], [3.715, 7.259, 9.582], [2.194, 0.115, 4.681], [8.794, 4.626, 9.873], [3.507, 2.109, 1.984], [2.449, 5.072, 1.512], [5.238, 4.672, 4.399], [0.823, 10.709, 10.002], [5.589, 10.83, 4.111], [8.365, 10.843, 1.625], [8.796, 7.29, 1.078], [7.193, 10.328, 7.009], [7.168, 2.656, 7.162], [0.125, 2.399, 1.845], [5.772, 1.843, 10.095]], "O": [[10.883, 8.992, 9.128], [8.646, 0.868, 7.775], [2.329, 3.34, 8.386], [10.088, 0.649, 0.601], [9.16, 6.524, 7.095], [9.532, 5.688, 2.112], [3.494, 8.962, 2.126], [4.399, 5.365, 8.833], [7.056, 5.87, 3.749], [2.939, 10.82, 9.482], [2.981, 8.591, 8.021], [8.673, 9.158, 5.983], [1.902, 2.891, 0.65], [0.666, 3.423, 6.08], [3.709, 3.774, 5.607], [7.897, 9.051, 0.726], [6.023, 4.484, 6.668], [8.797, 2.744, 5.828], [2.238, 8.159, 10.704], [6.726, 3.297, 3.784], [6.982, 5.568, 9.322], [5.215, 2.249, 8.07], [5.276, 9.754, 6.145], [2.955, 8.799, 5.167], [4.459, 6.563, 3.677], [3.666, 3.976, 2.91], [0.95, 9.699, 3.535], [6.645, 6.716, 1.142], [0.972, 6.549, 8.02], [0.871, 4.355, 2.893], [7.524, 4.238, 0.8], [3.858, 0.729, 3.557], [7.62, 2.917, 9.243], [9.635, 5.245, 4.867], [5.614, 7.854, 8.913], [5.67, 10.621, 8.699], [1.633, 6.814, 2.546], [4.146, 6.234, 0.687], [6.885, 0.841, 2.756], [8.042, 9.057, 8.533], [6.761, 0.995, 5.595], [2.979, 0.738, 6.516], [9.742, 7.84, 3.79], [4.023, 6.618, 6.507], [1.233, 6.041, 5.36], [5.153, 8.922, 0.279], [9.162, 0.044, 3.629], [4.841, 3.449, 0.165], [0.241, 0.321, 5.647], [5.898, 8.799, 3.583], [10.154, 3.292, 10.869], [0.232, 1.532, 8.959], [1.576, 1.803, 3.296], [7.327, 0.448, 10.601], [10.292, 4.109, 8.366], [6.545, 7.325, 6.135], [1.72, 10.567, 0.995], [0.294, 8.552, 6.274], [9.5, 6.593, 10.056], [4.618, 0.89, 0.737], [1.4, 5.403, 10.56], [10.743, 8.182, 0.9], [9.194, 2.777, 2.826]], "Sn": [[5.944, 6.256, 7.713], [2.08, 7.548, 6.513], [10.722, 5.171, 6.687], [4.812, 7.952, 5.164], [5.837, 5.129, 0.056], [4.02, 3.751, 7.563], [9.697, 8.362, 7.648], [6.717, 9.349, 9.981], [3.597, 10.16, 0.397], [0.534, 7.185, 10.054], [8.08, 1.755, 4.192], [0.971, 3.492, 9.747], [0.054, 6.097, 3.566], [8.047, 4.456, 2.722], [3.882, 10.39, 7.683], [5.09, 7.645, 2.048], [10.244, 9.645, 4.728], [1.484, 8.706, 1.933]]}}, "run_times": ["melt and quench on the learned potential PET-MAD-S 1.6 (99 atoms): 2,568 s on 16 vCPUs (Intel Xeon).", "r²SCAN+rVV10 relaxation in VASP, 6 runs (99 atoms): 443 to 824 s each on 16 vCPUs (AMD EPYC, Intel Xeon).", "r²SCAN response to a field in VASP, 4 runs (99 atoms): 1,571 to 3,548 s each on 16 vCPUs (AMD EPYC, Intel Xeon).", "r²SCAN+rVV10 force constants in VASP, 4 runs (99 atoms): 735 to 1,590 s each on 16 vCPUs (AMD EPYC, Intel Xeon).", "r²SCAN+rVV10 elastic constants in VASP, 6 runs (99 atoms): 1,130 to 2,196 s each on 16 vCPUs (AMD EPYC, Intel Xeon).", "HSE06 levels in VASP, 4 runs (99 atoms): 212 to 266 s each on 16 vCPUs (AMD EPYC, Intel Xeon).", "r²SCAN optical spectrum in VASP, 4 runs (99 atoms): 1,268 to 2,142 s each on 16 vCPUs (AMD EPYC, Intel Xeon).", "melt and quench on the learned potential PET-MAD-S 1.6 (with VASP's single points, to correct its pressure), 5 runs (99 atoms): 3,152 to 8,087 s each on 16 vCPUs (AMD EPYC)."]}